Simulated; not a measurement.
{"title": "F• breaking the Si–Si back bond of (*O)(*Si)(*SiF)SiF, on Si(100)-(2×1), with one F on each dimer atom", "sort": "a radical's attack on a back bond", "process": "chemical etching, by neutral molecules or atoms in a vacuum, with no ions, light or solvent", "equation": "(*O)(*Si)(*SiF)SiF + F(g) → (*O)(*SiF)SiF₂ + *Si•", "notation": "A star marks an atom that is bound to the rest of the solid, a dot a dangling bond, and (g) one molecule or atom in the gas.", "surface": "Si(100)-(2×1), with one F on each dimer atom. An O atom was put into one of the reacting atom's bonds to the solid.", "molecules": ["F, fluorine atom"], "series": [{"series": "A radical breaks one of a surface atom's bonds (the etchant: F; the surface: Si(100)-(2×1), with one F on each dimer atom; the site: 1; the atom's end groups: F; the atom's bonds to the solid: 3; the atom that the radical attacks: the reacting one; the O atoms in its back bonds: 1; the kind of bond: one to the solid)", "what_changes": "the bond", "here": "to *Si (a back bond)"}, {"series": "A radical breaks one of a surface atom's bonds (the etchant: F; the surface: Si(100)-(2×1), with one F on each dimer atom; the site: 1; the bond: to *Si (a back bond); the atom's end groups: F; the atom's bonds to the solid: 3; the atom that the radical attacks: the reacting one)", "what_changes": "the O atoms in its back bonds", "here": "1"}, {"series": "A radical breaks one of a surface atom's bonds (the etchant: X; the surface: Si(100)-(2×1), with one X on each dimer atom; the site: 1; the bond: to *Si (a back bond); the atom's end groups: X; the atom's bonds to the solid: 3; the atom that the radical attacks: the reacting one; the O atoms in its back bonds: 1)", "what_changes": "the halogen X", "here": "F"}], "method": {"slab": "The slab was cut from the bulk crystal, with 7 atomic layers and an H-capped back. The lowest 2 layers and their H are held. For this record DFT relaxed all but the 32 held atoms of the slab's 81 (Si₅₆H₁₆OF₈), in a periodic cell of 10.87 by 10.87 Å at 90° (1.18 nm²) that is 25 Å high.", "dft": "Plane-wave PAW DFT, with a cutoff of 570 eV (around which the plane waves fade out), a 2×2 mesh of k-points shifted from Γ by 0.5 and 0.5 of a step, Gaussian smearing of 0.01 eV and a dipole correction. Each gas is one molecule in a box, at the same cutoff. Structures were converged on r²SCAN+rVV10's own forces, to 0.03 eV/Å unless a doubt says otherwise, by our optimiser, in which a learned potential only chooses the next point. Each energy is then a single point with a search for lower electronic states, magnetic ones included. The values in HSE06-D3(BJ), rev-vdW-DF2 and RPBE are such single points on r²SCAN+rVV10's structures, and not those methods' own minima or saddles. RPBE has no dispersion term, so can put a state that dispersion binds, as it does a large adsorbed molecule, far too high.", "search": "Paths were searched with the potential PET-MAD (PET-MAD-S 1.6, learned from r²SCAN without spin), with D3(BJ) added. From 1 choice of reacting atoms it relaxed 97 poses with the bonds half made, tried to climb from 4 of them to saddles, and drove the bonds from 10 other starts, and found 9 paths, repeats included. The lowest paths, if any, were then tried in DFT. A lower path, or another reaction altogether, may exist. Any barrier between the gas and the path's start wasn't searched for in DFT. Beside those counts, a second search from 22 new starts, with another learned potential, offered DFT one further path. Paths that begin after some other reaction were refused. That was so for 4 of the first search's tries, so another reaction may come first. The lowest product was also sought by a second search, from new starts. Products with no other broken bond were also sought from every side of the bond. The searches for paths gave DFT none of this step. In a further try DFT led the etchant to the bond along 5 open lines, which PET-MAD had helped to choose. On a line, one of the etchant's atoms was held near points 0.2 Å apart while the rest relaxed roughly, and was then let go. Saddles were sought freely from the humps of any line that ended as asked. Of 5 starts, 4 gave the step's new bonds with no other change, and 1 took the etchant to another atom or bond. The path that is given came from that try.", "clusters": "A value “on a cluster” is the slab's in HSE06-D3(BJ), plus the named method's less HSE06-D3(BJ)'s on H13F2OSi8, which is cut from each structure around the reacting atoms, with H on its 13 cut bonds. A gas is its own cluster. Those runs are the DFT code's, all-electron and scalar-relativistic, with the functionals in x2c-TZVPPall with added diffuse functions, and with no counterpoise correction. CCSD(T) is on restricted Hartree–Fock orbitals, with a frozen core and frozen natural orbitals, in x2c-TZVPPall, and MP2 adds the step to x2c-QZVPPall with diffuse functions, without extrapolating. Whatever the cluster leaves out, such as most of a molecule's binding by dispersion, stays the hybrid's. As a test of the cut, the change from r²SCAN+rVV10 to HSE06-D3(BJ) in the reaction energy differs by 0.02 eV between cluster and slab, or 0% of that value.", "zero_point_terms": "They are harmonic, from the vibrations of 9 atoms at and around the reacting bonds, with all the others held.", "warnings": "The optimiser's points go through the program's interface for dynamics, which can warn of a trajectory's energy whenever the search jumps to an unrelated structure. A real change of electronic state at a given structure shows against its single point, and is then listed as a doubt."}, "known_errors": ["For five abstractions of H from silanes and germane by H or Br atoms in the gas, whose measured activation energies are 0.03 to 0.22 eV, r²SCAN+rVV10 and HSE06-D3(BJ) gave no barrier, and CCSD(T) on r²SCAN+rVV10's paths was 67% too low, so all missed our mark. The highest step of one atom's removal didn't predict the measured activation energies of eight whole etches of Si and SiO₂, and missed our mark. Three of those, all by halogens or their atoms, had a stage for which no path to a stable product was found, and the other five were off by 0.8 eV on average (about 80%).", "In a random 44 steps with a whole barrier, a harder search from another seed moved that by a mean 0.04 eV (3%), and lowered no highest saddle by over 0.05 eV, but in two it found only a barrier 0.3 or 0.5 eV (5 or 48%) higher. Of eight with a partial or stray path, it lowered one by 1.05 eV (75% of those barriers' mean). Of 11 with no barrier, it gave a saddle in one. ", "Energies are electronic ones, extrapolated to no smearing, with no zero-point, thermal or entropy terms and no spin–orbit coupling. They hold for this slab and coverage, and the slab's size wasn't varied for this case."], "doubts": ["Semilocal DFT spreads an unpaired electron too widely, which usually lowers a radical's barriers, and can remove them.", "Some of these results are doubtful; see the notes after them."], "reacting_bonds": {"mechanism_searched": "The radical binds to the reacting Si atom, and the bond parts. An attack on the bond's other atom is another step.", "site_and_mechanism": "directly", "bonds_to_form": ["Si49–F82"], "bonds_to_break": ["Si49–Si41"]}, "outcome": "No barrier was found along this path. DFT followed it to the reacted state. It starts 0.18 eV below the reactants apart, with the gas's nearest atom 3.1 Å from one of the surface's. The etchant was led in along one line, and was let go 2.1 Å from the atom at which it was aimed. From any point to a later one the energy rose by no more than 0.01 eV. A free etchant may well be drawn to another atom first.", "values": [{"quantity": "barrier from the path's start to its end", "definition": "No saddle was found, in r²SCAN+rVV10. The other methods didn't test that.", "eV": {"r²SCAN+rVV10": 0.0}}, {"quantity": "reaction energy", "definition": "The energy of the path's end less that of the reactants apart. It's negative where the step releases energy. The product is the minimum in which this path ends, and may not be the lowest.", "eV": {"r²SCAN+rVV10": -4.47, "CCSD(T) on a cluster": -4.34, "HSE06-D3(BJ)": -4.21, "rev-vdW-DF2": -4.52, "RPBE": -4.05, "ωB97M-V on a cluster": -4.35}, "agreement": "The slab's 3 methods with dispersion agree on the sign, and span 0.31 eV, or 7% of r²SCAN+rVV10's value. RPBE, without dispersion, has the same sign as r²SCAN+rVV10.", "zero_point_term_to_add_eV": {"r²SCAN+rVV10": 0.06}}], "notes": ["A separate search over sites and conformers found no product of this equation alone that lies more than 0.05 eV below this path's."], "states": {"about": "All of these are r²SCAN+rVV10's, unless a key names another method. An atom's number is its place in the cell, and a bonded neighbour is any atom within about 1.3 times the sum of the covalent radii, which at a saddle can be a mere contact. Energies count from the surface before the step, with any arriving gas far away. Bader's charges are left out where their basins were doubtful, and on a slab with covalent bonds between like atoms, where their signs can mislead. Löwdin's are on another scale, and are too positive by the electrons that their orbitals miss, as their mean shows. Atoms' moments are Hirshfeld's. A slab's gap and edges are those of the whole thin slab at its k-points, surface states and underside included, so they aren't the material's own. Those points omit Γ, so they can overstate even the slab's gap, and serve only to compare states. The dipole is the whole cell's, and is positive where its positive end is on top.", "in_order": [{"state": "the surface before the step", "is": "a minimum", "lengths_Å": {"Si49–Si41": 2.35}, "bonded_neighbours_Å": {"Si41": "Si50 2.33, Si37 2.34, Si49 2.35, Si34 2.37", "Si49": "F73 1.59, O81 1.63, Si41 2.35, Si52 2.41"}, "loewdin_charges_e": {"Si41": -0.11, "Si49": 1.17, "mean of all atoms": 0.05}, "gap_eV": {"r²SCAN+rVV10": 1.65, "HSE06-D3(BJ)": 2.1}, "band_edges_from_the_vacuum_eV": {"r²SCAN+rVV10": {"highest_filled": -6.83, "lowest_empty": -5.18}, "HSE06-D3(BJ)": {"highest_filled": -7.21, "lowest_empty": -5.11}}, "dipole_e_Å": -1.04}, {"state": "the arriving gas", "is": "an atom of F", "bonded_neighbours_Å": {"F82": "none"}, "loewdin_charges_e": {"F82": 0.0, "mean of all atoms": 0.0}, "moments_muB": {"molecule": 1.0, "F82": 1.0}}, {"state": "the path's start", "is": "no minimum, but the outer end of the line along which the etchant was led", "energy_eV": -0.18, "lengths_Å": {"Si49–F82": 3.98, "Si49–Si41": 2.35}}, {"state": "the path's end", "is": "a minimum", "energy_eV": -4.47, "lengths_Å": {"Si49–F82": 1.58, "Si49–Si41": 3.57}, "bonded_neighbours_Å": {"Si41": "Si37 2.32, Si50 2.32, Si34 2.33", "Si49": "F73 1.58, F82 1.58, O81 1.63, Si52 2.36", "F82": "Si49 1.58"}, "loewdin_charges_e": {"Si41": 0.01, "Si49": 1.6, "F82": -0.46, "mean of all atoms": 0.05}, "moments_muB": {"cell": 1.0, "Si41": 0.5}, "gap_eV": {"r²SCAN+rVV10": 0.89, "HSE06-D3(BJ)": 1.24}, "dipole_e_Å": -0.99}]}, "structures": {"about": "Positions in Å of the reacting groups and the atoms that hold them, with the vacuum along +z. The minima and saddles are r²SCAN+rVV10's. The slab is periodic in its plane, so two bonded atoms may be printed a cell apart.", "the path's start": "Si34 2.73 8.13 12.49; Si37 5.47 5.43 12.26; Si41 4.21 6.76 13.73; Si49 3.59 5.08 15.26; Si50 5.99 7.68 14.93; Si52 5.05 3.18 15.00; F73 3.74 5.62 16.74; O81 2.02 4.76 14.98; F82 1.85 4.19 18.72", "the path's end": "Si34 2.71 8.19 12.43; Si37 5.41 5.42 12.27; Si41 4.22 6.88 13.63; Si49 3.49 4.27 15.95; Si50 5.95 7.68 14.96; Si52 5.20 2.93 15.02; F73 4.01 5.55 16.71; O81 2.41 4.77 14.84; F82 2.73 3.36 17.00"}, "notes_on_the_results": {"doubts": ["The program warned of the electronic state or energy of the path's end (changed spin)."]}, "run_times": ["relaxations with the learned potential PET-MAD and D3(BJ) (81 atoms): 47 s on 8 vCPUs (Intel Xeon).", "r²SCAN+rVV10 relaxation, with the learned potential PET-MAD choosing the steps, 9 runs (81 to 82 atoms): 28 to 1,301 s each on 16 vCPUs (AMD EPYC, Intel Xeon, Intel Xeon 6975P-C).", "r²SCAN+rVV10 single point, with a search for lower electronic states, 11 runs (81 to 82 atoms): 47 to 1,602 s each on 16 vCPUs (AMD EPYC, AMD EPYC 9755, Intel Xeon, Intel Xeon 6975P-C).", "search for the step's paths with the learned potential PET-MAD and D3(BJ), 2 runs (82 atoms): 893 to 983 s each on 16 vCPUs (AMD EPYC, Intel Xeon).", "starts for a second search with the learned potential PET-MAD and D3(BJ), 2 runs (82 atoms): 74 to 87 s each on 8 vCPUs (AMD EPYC).", "searches for saddles and their ends with a learned potential, and not DFT, 2 runs (82 atoms): 3 to 47 s each on one shared H100.", "single points on a second search's paths with the learned potential PET-MAD and D3(BJ) (82 atoms): 42 s on 4 vCPUs (Intel Xeon).", "r²SCAN+rVV10 relaxation of a molecule in the DFT code, with the learned potential PET-MAD choosing the steps (1 atoms): 19 s on 8 vCPUs (AMD EPYC).", "r²SCAN+rVV10 single point of a molecule in the DFT code, with a search for lower electronic states (1 atoms): 22 s on 8 vCPUs (AMD EPYC).", "r²SCAN+rVV10 search for saddles and their ends in the DFT code, with the learned potential PET-MAD choosing the steps, 2 runs (82 atoms): 5,484 to 40,304 s each on 16 vCPUs (Intel Xeon).", "search for the lowest product with the learned potential PET-MAD and D3(BJ), 2 runs (82 atoms): 132 to 164 s each on 16 vCPUs (Intel Xeon).", "rev-vdW-DF2 single point of a molecule in the DFT code, with a search for lower electronic states (1 atoms): 17 s on 8 vCPUs (AMD EPYC).", "RPBE single point of a molecule in the DFT code, with a search for lower electronic states (1 atoms): 8 s on 8 vCPUs (AMD EPYC).", "HSE06-D3(BJ) single point of a molecule in the DFT code, with a search for lower electronic states (1 atoms): 10 s on 8 vCPUs (AMD EPYC).", "rev-vdW-DF2 single point, with a search for lower electronic states, 4 runs (81 to 82 atoms): 36 to 214 s each on 16 vCPUs (AMD EPYC, AMD EPYC 9755, Intel Xeon, Intel Xeon Platinum 8259CL).", "RPBE single point, with a search for lower electronic states, 4 runs (81 to 82 atoms): 31 to 132 s each on 16 vCPUs (AMD EPYC, Intel Xeon 6975P-C).", "HSE06-D3(BJ) single point, with a search for lower electronic states, 4 runs (81 to 82 atoms): 16 to 20 s each on one H100.", "r²SCAN+rVV10 force constants by finite differences in the DFT code, 5 runs (81 to 82 atoms): 370 to 1,593 s each on 16 vCPUs (AMD EPYC, Intel Xeon, Intel Xeon 6975P-C).", "r²SCAN+rVV10 force constants by finite differences in the DFT code (1 atoms): 24 s on 8 vCPUs (AMD EPYC).", "search for open lines to the bond with the learned potential PET-MAD and D3(BJ) (82 atoms): 672 s on 16 vCPUs (AMD EPYC).", "r²SCAN+rVV10 search for a direct attack in the DFT code, with the learned potential PET-MAD choosing the steps, 5 runs (82 atoms): 2,440 to 6,527 s each on 16 vCPUs (Intel Xeon, Intel Xeon Platinum 8375C).", "first guesses at the step's saddles with the learned potential PET-MAD and D3(BJ) (82 atoms): 89 s on 16 vCPUs (Intel Xeon).", "relaxations with a learned potential, and not DFT (82 atoms): 21 s on one shared H100.", "checks of the proposed structures with the learned potential PET-MAD and D3(BJ) (82 atoms): 24 s on 8 vCPUs (AMD EPYC).", "search for an intact product with the learned potential PET-MAD and D3(BJ) (82 atoms): 188 s on 16 vCPUs (Intel Xeon).", "single points of a molecule or a capped cluster in HSE06-D3(BJ), ωB97M-V, r²SCAN+rVV10, in a triple-zeta basis, in the DFT code, 3 runs (1 to 24 atoms): 3 to 38 s each on 8 vCPUs (AMD EPYC).", "CCSD(T) of a molecule or a capped cluster in a triple-zeta basis, with MP2 in a quadruple-zeta one, in the DFT code, 2 runs (23 to 24 atoms): 99 to 587 s each on 32 vCPUs (AMD EPYC).", "CCSD(T) of a molecule or a capped cluster in a triple-zeta basis, with MP2 in a quadruple-zeta one, in the DFT code (1 atoms): 5 s on 8 vCPUs (AMD EPYC)."]}